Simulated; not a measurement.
{"kind": "the pinning of a ferroelectric domain wall by a point defect", "material": "ZrO₂", "phase": "the polar orthorhombic phase (Pca2₁), with its long axis a, its polar and spacer layers of oxygen stacked along b, and its polar axis c. Its non-polar parent is taken as the cubic fluorite", "condition": "on its own relaxed lattice", "wall": "180° wall on (100), with the tetragonal pattern reversed and the polar layers in register", "domains": "B is A under the operation (a,b,−c) about a cation's site of the cubic fluorite. The tetragonal pattern is the oxygen columns' alternating shift along a.", "route": "As the wall moves, the threefold oxygens pass through the cations' plane, into the next tetrahedron along c.", "defect": "Al in place of Zr paired with a vacancy of O, with a charge of +1", "site": "at (0, 0, 0) and (−0.25, −0.25, 0.25) of the non-polar parent's cell. The oxygen's site has 3 cation neighbours in A and 3 in B", "method": "Plane-wave PAW DFT at 0 K, with no applied field and no zero-point energy, in our DFT code, whose builds are named with the runs below. The main method is r²SCAN+rVV10, on whose forces the structures were relaxed. The periodic cell has 192 sites and two walls, and is 42 Å long. Its vectors are held at the clean cell's, midway through a step. The defect repeats every 7.2 Å along the wall, one to 51 Å², and every energy is for that area. A uniform background balances its charge, with no correction. Its images make a charged sheet, whose field can attract a wall that is more polarisable than a domain. One wall was put at 6 places, 2.6 Å apart. At each, the defect began on its own site, wherever the switching had carried that, and its diffusion wasn't searched. Deep in a domain the defect lies 11.2 Å or more from either wall. Each time DFT relaxed it, the learned potential PET-MAD then relaxed 11 shaken copies, and DFT tried the lowest other forms that it found, and those from the wall's other places, if any. PET-MAD also relaxed up to 25 starts each time with one nearby oxygen moved by about 1 Å. DFT tried up to three low forms from those, and any like forms from the other places, short of a hop, which lowered none of the structures. Switching carries one part of the defect along, and a wall that leaves it behind wasn't calculated. A wall's stated distance leaves out any slide or lean of under a fifth of a step. At its lowest place, the host's moves and any empty site count from a clean cell whose wall lies only about there, which can shift them by 0.1 Å or more. A climbing elastic band joins each place to the next. It began on the clean wall's path, and on another too where PET-MAD found a lower one from other orders of the moving rows. The values in r²SCAN, PBEsol, LDA and HSE06 are single points on the main method's structures, stretched to each one's own lattice, which tend to agree better than separate relaxations would. Our DFT code's energies are on a shifted 2×2×1 k-mesh, at a cutoff of 540 eV (510 in HSE06). Its search for lower electronic states was on for each of those points, which were closed shells, without spin.", "numerical_checks": "For 55 cases in AlN, GaN and ZnO, a cell of 1.5 or 2 times the area, with longer columns, changed 54 bindings by 0.012 eV on average (7% of their mean size, and 0.15 eV at most, though some under 0.04 eV rose by half or more), and one by 0.22 eV, or 46% (GaN's N vacancy with a charge of +3, which took another form in the wider cell). But the barrier through the defect, less the clean wall's, fell in 46 of the 47 that have one, on average by about 100% of its mean size, and in nine enough to change its sign. For three defects in PbTiO₃, at 2.25 times the area, those two changes were 27% and 87%. For six at HfO₂'s Pbca wall, at twice the area, they were 7% and 104%, and for a charged vacancy the second changed sign. At another of HfO₂'s (010) walls three bindings fell by 8 to 38%, most for a charged vacancy that had held the wall partway through a step. So barriers, and such bindings, hold only for the cell that is named. Other walls of fluorites, and the niobates, hadn't been compared so. In 16 cases VASP's bindings on the same structures differed by 4% on average. Three times as many shaken copies changed none of 15 defects in AlN, HfO₂ and PbTiO₃ by over 1 meV, but shakes can miss a lower form altogether. Only fluorites can have had such starts, and the method says if they did. ", "series": ["The 180° wall on (100), with the tetragonal pattern reversed and the polar layers in register, moving so that the threefold oxygens pass through the cations' plane, into the next tetrahedron along c, in ZrO₂, on its own relaxed lattice, with a defect at (0, 0, 0) and (−0.25, −0.25, 0.25) of the non-polar parent's cell, in a supercell of 192 sites, changing the defect", "The 180° wall on (100), with the tetragonal pattern reversed and the polar layers in register, moving so that the threefold oxygens pass through the cations' plane, into the next tetrahedron along c, with Al in place of a cation paired with a vacancy of O, with a charge of +1, at (0, 0, 0) and (−0.25, −0.25, 0.25) of the non-polar parent's cell, in a supercell of 192 sites, changing the crystal"], "lab_check": "No measured wall energy, barrier or binding energy was found for HfO₂ or ZrO₂, so these values are unchecked. Of the first twelve 180° walls calculated in Hf₀.₅Zr₀.₅O₂, the main method's lowest is the one that is locally Pbca, which is the one that has been imaged (PMC8814215). That is a weak test, since earlier calculations agree. A preprint's line scans find more La at two of HfO₂'s walls than in the domains (arXiv:2603.15041), and our mark, set beforehand, was that La paired with a vacancy binds by over 0.05 eV at more than half of the walls. It does so at four of the six that were calculated, one of them by only 0.07 eV, and the other two give no binding, since the vacancy hops. That too is weak, as it tests only a sign, and our rule for telling a hop was settled after those runs.", "doubts": ["Some of these results are doubtful; see the notes after them."], "frame": "The wall lies in the xy plane, with the domain A above it and B below, and a step moves it upwards, so that B grows. From the non-polar parent, A's cations are shifted against its anions towards +x, and B's towards −x, and at a 90° wall both towards +z as well. A row is a line of atoms along x.", "meanings": "The binding energy is how far the lowest of the wall's places lies below the defect deep in the domain that it prefers. It's about zero or negative for a defect that repels the wall. It's counted from the named site, and another may be far lower even in a domain. The highest climb is the largest rise from any place to a later one as the wall passes, where steps beyond those calculated are taken to have the clean barrier.", "binding_energy_eV": {"r²SCAN+rVV10": 0.648, "r²SCAN": 0.612, "PBEsol": 0.635, "LDA": 0.668, "HSE06": 0.625}, "energy_deep_in_B_less_that_deep_in_A_eV": {"r²SCAN+rVV10": -0.01, "r²SCAN": -0.011, "PBEsol": -0.009, "LDA": -0.008, "HSE06": -0.013}, "clean_wall's_barrier_eV": {"r²SCAN+rVV10": 0.077, "r²SCAN": 0.071, "PBEsol": 0.086, "LDA": 0.103, "HSE06": 0.079}, "highest_climb_to_pass_the_defect_upwards_and_downwards_eV": {"r²SCAN+rVV10": [0.838, 0.998], "r²SCAN": [0.792, 0.985], "PBEsol": [0.822, 0.958], "LDA": [0.874, 0.97], "HSE06": [0.812, 1.011]}, "agreement": "The methods agree on the sign of the defect's binding energy to the wall, and span 8% of the largest value. The methods agree on the sign of the highest climb to pass the defect, in the harder direction, less the clean wall's barrier, and span 7% of the largest value.", "as_the_wall_passes": {"states": ["defect deep in A", "wall 5.9 Å below the pair's middle", "top of band 1", "wall 3.3 Å below the pair's middle", "top of band 2", "wall 0.7 Å below the pair's middle", "top of band 3", "wall 0.7 Å above the pair's middle", "top of band 4", "wall 3.4 Å above the pair's middle", "top of band 5", "wall 7.2 Å above the pair's middle", "defect deep in B"], "energies_eV": {"r²SCAN+rVV10": [0.0, 0.054, 0.261, 0.191, 0.34, -0.658, -0.512, -0.541, 0.02, -0.078, 0.179, 0.056, -0.01], "r²SCAN": [0.0, 0.065, 0.287, 0.223, 0.361, -0.623, -0.458, -0.481, 0.014, -0.106, 0.168, 0.055, -0.011], "PBEsol": [0.0, 0.044, 0.246, 0.162, 0.313, -0.644, -0.504, -0.512, 0.007, -0.093, 0.177, 0.052, -0.009], "LDA": [0.0, 0.029, 0.227, 0.127, 0.294, -0.676, -0.563, -0.588, 0.014, -0.083, 0.198, 0.056, -0.008], "HSE06": [0.0, 0.07, 0.308, 0.235, 0.373, -0.638, -0.462, -0.46, -0.002, -0.142, 0.174, 0.056, -0.013]}}, "in_r²SCAN+rVV10": {"clean_wall_energy_mJ_per_m2": 232, "single_domain": {"lattice_Å": {"a": 5.271, "b": 5.06, "c": 5.083}, "change_of_polarisation_as_the_wall_passes_by_Berry_phases_µC_per_cm2": 132.8}, "deep_in_A": {"Al in place of Zr": {"distances_to_the_nearest_counter_ions_Å": [1.83, 1.84, 1.88, 1.9, 1.95, 2.93, 3.34, 3.65], "Bader_charge": 2.58}, "a vacancy of O": {"distances_of_the_nearest_counter_ions_from_the_empty_site_Å": [2.34, 2.4, 2.5, 3.27]}, "from_the_first_part_to_the_second_Å": [0.97, -1.9, -1.3], "furthest_move_of_a_host_atom": "O, by 0.40 Å"}, "deep_in_B": {"Al in place of Zr": {"distances_to_the_nearest_counter_ions_Å": [1.83, 1.84, 1.88, 1.9, 1.95, 2.93, 3.33, 3.64], "Bader_charge": 2.58}, "a vacancy of O": {"distances_of_the_nearest_counter_ions_from_the_empty_site_Å": [2.34, 2.4, 2.5, 3.27]}, "from_the_first_part_to_the_second_Å": [-0.97, -1.9, -1.3], "furthest_move_of_a_host_atom": "O, by 0.40 Å"}, "at_the_lowest_of_the_wall's_places": {"Al in place of Zr": {"distances_to_the_nearest_counter_ions_Å": [1.87, 1.89, 1.9, 1.93, 2.03, 2.47, 3.17, 3.3], "Bader_charge": 2.59}, "a vacancy of O": {"distances_of_the_nearest_counter_ions_from_the_empty_site_Å": [2.2, 2.25, 2.51, 3.08]}, "from_the_first_part_to_the_second_Å": [0.28, -2.04, -0.9], "furthest_move_of_a_host_atom": "O, by 0.82 Å"}}, "from_the_last_filled_level_to_the_first_empty_one_on_the_k-mesh_deep_in_A_deep_in_B_and_at_the_lowest_place_eV": {"about": "The charged sheet bends the bands across this cell, which can narrow these by 1 eV or more, and in a squat cell its images can widen them. So they're neither the crystal's gap nor a lone defect's level.", "r²SCAN+rVV10": [3.57, 3.4, 4.03], "HSE06": [4.68, 4.5, 5.09], "with_the_walls_and_no_defect": {"r²SCAN+rVV10": 4.28, "HSE06": 5.4}}, "structure_in_r²SCAN+rVV10": {"about": "The atoms within 3.9 Å of the first-named part of the defect at the lowest of the wall's places, in Å from it.", "atoms": ["Al 0.000 0.000 0.000", "O 0.703 -1.131 1.312", "O -1.215 1.059 0.989", "O -1.426 -1.227 -0.248", "O 1.149 0.542 -1.456", "O 1.242 1.282 0.964", "O -1.329 1.111 -1.758", "O 0.302 3.036 -0.867", "Zr 2.494 -0.122 2.068", "O 1.712 -1.945 -2.047", "Zr 0.027 2.233 2.434", "Zr -2.498 2.140 -0.464", "Zr 2.399 2.269 -0.479", "Zr -2.559 -0.067 2.169", "O 3.175 -1.124 0.247", "Zr 0.146 2.158 -2.786", "Zr -0.006 -2.774 2.366", "O -0.573 -1.189 -3.480", "O 1.254 0.849 3.498", "O -1.826 -1.804 2.837", "Zr 2.477 -0.226 -3.000"]}, "notes_on_the_results": {"doubts": ["At 2 of its places the flat wall was no minimum, and all or part of it moved with no barrier."]}, "run_times": ["r²SCAN+rVV10 relaxation of the unit cell in our DFT code, with starts or steps proposed by the learned potential PET-MAD, and its Berry phases (12 atoms): 42 s on 8 vCPUs (AMD EPYC).", "r²SCAN+rVV10 relaxations and elastic bands of a clean wall in our DFT code, with starts or steps proposed by the learned potential PET-MAD and a rough term for long-range fields (96 atoms): 1,912 s on 16 vCPUs (Intel Xeon).", "r²SCAN+rVV10 single points in our DFT code, with a search for lower electronic states, 3 runs (96 to 192 atoms): 589 to 2,111 s each on 16 vCPUs (AMD EPYC, Intel Xeon).", "r²SCAN+rVV10 relaxations and elastic bands of the clean wall in the defect's cell, in our DFT code, with starts or steps proposed by the learned potential PET-MAD (192 atoms): 2,374 s on 32 vCPUs (AMD EPYC).", "r²SCAN+rVV10 relaxations of the defect with the wall at one place, in our DFT code, with starts or steps proposed by the learned potential PET-MAD, 8 runs (191 atoms): 265 to 1,215 s each on 16 vCPUs (AMD EPYC, Intel Xeon).", "r²SCAN+rVV10 relaxations in our DFT code, where the defect's forms at the wall's places differed, from each other's (191 atoms): 2,298 s on 16 vCPUs (AMD EPYC).", "a search by the learned potential PET-MAD for forms of the defect with one anion moved far, and r²SCAN+rVV10 relaxations in our DFT code of any low ones, 8 runs (191 atoms): 209 to 622 s each on 16 vCPUs (AMD EPYC, Intel Xeon).", "r²SCAN+rVV10 elastic bands of one step of the wall, in our DFT code, with starts or steps proposed by the learned potential PET-MAD, 5 runs (191 atoms): 1,447 to 5,546 s each on 16 vCPUs (AMD EPYC, Intel Xeon).", "r²SCAN relaxation of the unit cell in our DFT code, with starts or steps proposed by the learned potential PET-MAD, and its Berry phases (12 atoms): 49 s on 8 vCPUs (AMD EPYC).", "r²SCAN single points in our DFT code, with a search for lower electronic states, 2 runs (191 to 192 atoms): 1,275 to 2,987 s each on 16 vCPUs (Intel Xeon).", "PBEsol relaxation of the unit cell in our DFT code, with starts or steps proposed by the learned potential PET-MAD, and its Berry phases (12 atoms): 51 s on 8 vCPUs (AMD EPYC).", "PBEsol single points in our DFT code, with a search for lower electronic states, 2 runs (191 to 192 atoms): 203 to 766 s each on 16 vCPUs (AMD EPYC, AMD EPYC 9755).", "LDA relaxation of the unit cell in our DFT code, with starts or steps proposed by the learned potential PET-MAD, and its Berry phases (12 atoms): 42 s on 8 vCPUs (AMD EPYC).", "LDA single points in our DFT code, with a search for lower electronic states, 2 runs (191 to 192 atoms): 201 to 725 s each on 16 vCPUs (AMD EPYC, Intel Xeon).", "HSE06 relaxation of the unit cell in our DFT code, with starts or steps proposed by the learned potential PET-MAD (12 atoms): 51 s on 8 vCPUs (AMD EPYC).", "HSE06 single points in our DFT code, with a search for lower electronic states (192 atoms): 3,836 s on 32 vCPUs (Intel Xeon).", "HSE06 single points in our DFT code, with a search for lower electronic states (191 atoms): 232 s on one H100."]}